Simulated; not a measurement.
{"film": "amorphous Ga–Zn oxide (Ga:Zn = 1:1)", "defect": "an oxygen vacancy", "series": "Oxygen vacancies in amorphous Ga–Zn oxide (Ga:Zn = 1:1), from site to site", "method": "Plane-wave PAW DFT in our DFT code, at the one k-point (¼, ¼, ¼) and at the film's own fixed lattice. r²SCAN found the structures, with the middle of a smooth cutoff at 330 eV in the searches and then at 540 eV. HSE06, DD-PBE0 and HISS are single points at those structures, at 510 eV. DD-PBE0 has 1/ε∞ = 0.306 of exact exchange, by the film's calculated ε∞, and HISS is a double range-separated hybrid. An even number of electrons was relaxed without spin, and then tested for a lower magnetic state in r²SCAN, but in the hybrids only at saddles with a narrow gap. \"HSE06, relaxed\" is no single point, but has each structure converged again in HSE06. At each charge DFT relaxed starting structures about the site, and for a full shell that stayed there a learned potential proposed more. The lowest form at the site was taken, which needn't be the lowest in the cell. Where hops were searched, it then settled, step by step, into any lower minimum that it reaches with its electrons kept, either over less than 0.2 eV or, if that minimum is no hop away, by a way no higher than its lowest hop. Values are for the settled form unless they say otherwise. A vacancy lies at that O site of the perfect film which is left over when all O are matched to those by the least movement, so it can move while trapped electrons stay on some of the same metals. An ionised one often settles at another site, and its main level then includes that move. Annealing, which wasn't done, would let an ionised one find lower sites and the glass close up further about it, and so raise its levels. A formation energy has the Fermi level at the conduction edge, counts O from ½O₂ and H from ½H₂ at rest, and has Kumagai and Oba's correction for a charge's images. A level (q/q′) is the Fermi level at which those charges tie. Levels are counted from the same method's conduction edge in the perfect cell, with its atoms at rest, so a negative one is in the gap and a positive one in the band. That edge is at Γ, from a 2×2×2 mesh. Electrons that spread over more than a quarter of the atoms are the band's, and give no value. Atoms' shares and charges, lengths and harmonic wavenumbers are r²SCAN's. A free energy adds the ideal gas and three modes for each atom that comes or goes, and no other change in the film's vibrations or edges. To see whether the glass itself had relaxed, each full shell's form was undone, with any missing O put back in the best of up to 25 holes. A form one hop away wasn't, and may include such a gain. It's the end of one of the lowest few hops, and others may end lower. In, Ga and Zn count as bonded to O within 2.65, 2.35 and 2.5 Å, and to H within 2.45, 2.2 and 2.25. A bond to O is broken or made if it passes that by 0.15 Å on both sides. Coordinates are in Å from the O, the vacant site, the H or the middle of two H.", "film's_making": "The film is modelled by 8 cubic, periodic and stoichiometric cells of 162 atoms, with no surface and no hydrogen of their own. A learned potential cooled each from a melt, at 10 K/ps from 1,900 to 700 K, at no pressure. r²SCAN relaxed the cells to zero pressure, though a cube keeps a shear stress of about 1 GPa, and aged them: it put a vacancy (neutral, and +2) or a proton at each O, or a hydride beside each metal atom, relaxed, undid that and relaxed again, and kept any form that was over 0.04 eV lower with no O–O or metal–metal bond. A wider search can still find lower ones. A sputtered or ALD film isn't made so, and its structure may differ.", "known_errors": "At 34 sites r²SCAN's search was repeated with twice the effort and another seed. Of their 60 forms, 49 kept their energy within 0.05 eV. Seven came out lower, by up to 0.4 eV (about 30% of r²SCAN's gap), and four higher, by up to 0.75. Forms in five compositions were relaxed again in cells eight times as large, in r²SCAN at the lower cutoff and with no new search. Some bare vacancies then gave their electrons to the band, and fell by 0.4 to 1.5 eV (30% of r²SCAN's gap or more), so the small cell can hold forms that a film wouldn't. They were all three neutral ones whose filled level lay within 0.3 eV of the conduction edge, three of 13 from there to 0.7, and seven of nine at +1 within 0.6, but none of 13 deeper forms. With electrons kept at the defect, 39 levels moved by 0.05 eV (root mean square; 4% of that gap), and 81 formation energies by 0.06, but 20 others, in which more than five atoms move over 0.5 Å, by 0.18 (15%). At the same structures, 16 r²SCAN levels differed in VASP by 0.04 eV, and 40 formation energies by 0.07 (root mean squares; 3 and 5% of the gap). From each method's conduction edge, 29 levels lay on average 0.57 eV higher in r²SCAN than in the RPA with G₀W₀'s edge, and 0.40 higher in HSE06 (19 and 14% of G₀W₀'s gap). DD-PBE0's and HISS's differed from the RPA's by 2 and 5% of it (root mean squares), though their gaps are 17% wider. Where the ionised vacancy barely stays at its site, how far it settles depends on the search. ", "lab_check": "We found no measured thermodynamic level or formation energy of this defect in an amorphous film, so those and their trends with composition are unchecked. In crystalline ZnO, each method makes the vacancy deep, with no stable +1 charge, as is observed. Its filled level's depth there was 32% (1.0 eV) less than its absorption peak's energy in HSE06, which misses our bar of 0.8 eV, and 9 to 11% less in DD-PBE0 and HISS. With no bar set, 53 neutral vacancies' filled levels in amorphous InGaZnO₄ were compared with the mean optical depths of states in two sorts of transistor, which were put down to vacancies only by comparison with DFT. On average HSE06's were 17 and 31% too shallow, DD-PBE0's 36 and 13% too deep, and HISS's within 15%. HSE06's gap of amorphous InGaZnO₄ is 21% under measured ones, and DD-PBE0's and HISS's are 8 to 9% over.", "cell": {"atoms": "Ga36 Zn36 O90", "side_Å": 12.69, "film's_density_g/cm³": 5.17}, "site": "cell 7, site 150 (Zn4), an O that was chosen at random, apart from its cell's others", "that_O_in_the_perfect_film": {"its_metals_(and_how_many_O_each_has)": "Zn at 1.94 Å (4 O), Zn at 1.96 Å (4 O), Zn at 1.98 Å (4 O), Zn at 1.99 Å (4 O)", "Bader_charge_e": -1.27, "electron's_potential_energy_over_the_mean_at_O_eV": -0.08, "atoms_within_3.5_Å_xyz": "O 0.00 0.00 0.00; Zn -0.59 -0.74 -1.69; Zn 1.82 0.63 -0.34; Zn -0.18 -1.78 0.84; Zn -0.89 1.71 0.48; O 0.93 2.49 0.48; O 0.05 -2.63 -1.01; O -1.90 -1.52 1.77; O 2.74 -1.23 -0.31; O -0.95 2.60 -1.42; O -0.28 0.37 -3.25; O -2.54 1.58 1.50; Ga -3.09 -0.21 1.33; Ga 1.90 -2.67 -1.09"}, "cell's_gap_eV": {"r²SCAN": 1.85, "HSE06": 3.09, "DD-PBE0": 4.35, "HISS": 3.98, "HSE06, relaxed": 3.12}, "calculated_static_permittivity_in_the_correction": 10.8, "charges": [{"charge": "+2", "starting_structures": "27, of which 1 went to another place or bonding", "film's_change": {"furthest_move": "Zn by 1.19 Å", "move_over_0.5_Å": "4 Zn, 1 Ga and 1 O", "bonds_broken": "1 Ga–O and 2 Zn–O", "bonds_made": "1 Ga–O and 4 Zn–O"}, "atoms_within_3.5_Å_xyz": "Zn 2.13 0.81 -0.04; O 0.92 2.17 0.60; Zn 0.39 -1.11 -2.21; O -1.62 -1.08 1.76; Zn -1.16 -2.35 0.48; Zn -0.99 2.34 1.03; O 2.52 -1.10 -0.04; O 0.09 -2.59 -0.94; O -0.92 2.50 -1.43; Ga 1.73 -2.77 -0.08; O -0.13 0.30 -3.32; Ga -3.08 -0.08 1.34", "formation_energy_eV": {"r²SCAN": 4.55, "HSE06": 4.97, "DD-PBE0": 6.08, "HISS": 5.93, "HSE06, relaxed": 4.99}, "of_which_the_images'_correction_in_r²SCAN_eV": 0.47, "a_lower_form_one_hop_away": {"hop": "the vacancy moves", "barrier_in_r²SCAN_eV": 0.43, "formation_energy_eV": {"r²SCAN": 4.02, "HSE06": 4.36, "DD-PBE0": 5.46, "HISS": 5.24, "HSE06, relaxed": 4.39}}}, {"charge": "+1", "starting_structures": "6, of which 1 gave electrons to the conduction band", "trapped_electrons": {"of_the_highest_filled_level": "Zn with 3 O has 24% (and gains 0.33 e), Zn with 3 O has 17% (and gains 0.21 e), Zn with 3 O has 6% (and gains 0.07 e)", "closest_of_those_metals": "Zn–Zn at 2.82 Å, against 2.77 in the perfect film"}, "film's_change": {"furthest_move": "Zn by 0.90 Å", "move_over_0.5_Å": "1 Zn", "bonds_broken": "1 Zn–O", "bonds_made": "2 Zn–O"}, "trapped_electrons'_Kohn–Sham_level_eV": {"r²SCAN": -0.82, "HSE06": -1.43, "DD-PBE0": -2.52, "HISS": -1.94, "HSE06, relaxed": -1.4}, "formation_energy_eV": {"r²SCAN": 4.57, "HSE06": 4.72, "DD-PBE0": 5.35, "HISS": 5.45, "HSE06, relaxed": 4.73}, "of_which_the_images'_correction_in_r²SCAN_eV": 0.12}, {"charge": "0", "starting_structures": "35", "trapped_electrons": {"of_the_highest_filled_level": "Zn with 2 O has 17% (and gains 0.50 e), Zn with 2 O has 17% (and gains 0.55 e), Zn with 3 O has 9% (and gains 0.20 e)", "closest_of_those_metals": "Zn–Zn at 2.38 Å, against 3.08 in the perfect film"}, "film's_change": {"furthest_move": "Zn by 1.14 Å", "move_over_0.5_Å": "2 Zn, 2 O and 1 Ga", "bonds_broken": "1 Ga–O and 4 Zn–O", "bonds_made": "1 Ga–O and 3 Zn–O"}, "atoms_within_3.5_Å_xyz": "Zn -0.27 -0.40 -1.70; Zn -0.10 -1.73 0.56; Zn 1.78 0.13 -0.60; O -1.54 -1.14 1.72; O 0.74 2.55 0.58; Zn -1.08 2.57 1.19; O 0.11 -3.10 -0.89; O -0.97 2.68 -1.57; Ga -2.97 -0.06 1.35; O 2.92 -1.50 -0.39; O -3.33 -0.05 -0.47; O -1.62 -1.61 -2.51; O -0.18 0.49 -3.43; O 1.18 -2.83 1.66", "trapped_electrons'_Kohn–Sham_level_eV": {"r²SCAN": -1.4, "HSE06": -2.18, "DD-PBE0": -3.3, "HISS": -2.79, "HSE06, relaxed": -2.14}, "formation_energy_eV": {"r²SCAN": 3.91, "HSE06": 3.78, "DD-PBE0": 3.88, "HISS": 4.11, "HSE06, relaxed": 3.77}}], "level_(+2/0)_from_the_conduction_edge_eV": {"r²SCAN": -0.32, "HSE06": -0.59, "DD-PBE0": -1.1, "HISS": -0.91, "HSE06, relaxed": -0.61}, "that_level_with_the_lower_forms_one_hop_away_eV": {"r²SCAN": -0.05, "HSE06": -0.29, "DD-PBE0": -0.79, "HISS": -0.56, "HSE06, relaxed": -0.31}, "stable_charge_at_the_conduction_edge,_before_any_hop": {"r²SCAN": "0", "HSE06": "0", "DD-PBE0": "0", "HISS": "0", "HSE06, relaxed": "0"}, "those_methods_agree_on_it": true, "levels_with_every_charge_at_the_chosen_site_eV": {"(+2/+1)": {"r²SCAN": 0.02, "HSE06": -0.25, "DD-PBE0": -0.73, "HISS": -0.48, "HSE06, relaxed": -0.26}, "(+1/0)": {"r²SCAN": -0.66, "HSE06": -0.94, "DD-PBE0": -1.47, "HISS": -1.34, "HSE06, relaxed": -0.96}}, "correlation_energy_U_there,_the_second_electron's_level_less_the_first's_eV": {"r²SCAN": -0.68, "HSE06": -0.69, "DD-PBE0": -0.73, "HISS": -0.86, "HSE06, relaxed": -0.7}, "note_on_the_runs": "A run of rough relaxations has up to four, with the time of all and the steps of the longest.", "run_times": ["rough r²SCAN relaxations of a search, in our DFT code, 37 runs (161 to 162 atoms): 163 to 2,823 s each on 4 vCPUs (AMD EPYC, Intel Xeon).", "relaxations with a learned potential, and not DFT, 2 runs (161 atoms): 4 to 6 s each on one shared H100.", "r²SCAN relaxation and single point, in our DFT code, 3 runs (161 atoms): 364 to 540 s each on 8 vCPUs (Intel Xeon).", "single points in HSE06, DD-PBE0, HISS, with the search for lower states, in our DFT code, 3 runs (161 atoms): 36 to 118 s each on one H100.", "HSE06 relaxation and single point, in our DFT code, 3 runs (161 atoms): 20 to 54 s each on one H100.", "the molecule O₂ in each method, in our DFT code (2 atoms): 79 s on one H200.", "r²SCAN force constants by finite differences, in our DFT code (162 atoms): 154 s on 8 vCPUs (AMD EPYC).", "rough r²SCAN relaxations of a search, in our DFT code (162 atoms): 8 s on one H200.", "r²SCAN relaxation and single point, in our DFT code (162 atoms): 11 s on one H200.", "single points in HSE06, DD-PBE0, HISS, with the search for lower states, in our DFT code (162 atoms): 34 s on one H200.", "HSE06 relaxation and single point, in our DFT code (162 atoms): 17 s on one H200.", "single points in r²SCAN, HSE06, DD-PBE0, HISS, with the search for lower states, in our DFT code (162 atoms): 113 s on one H200.", "single points in HSE06, with the search for lower states, in our DFT code (162 atoms): 30 s on one H200."]}